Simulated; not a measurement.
{"formula": "Cu3N", "space_group": "Pm-3m", "property": "the electronic and static permittivities, Born charges and optical vibrations at Γ", "method": {"name": "the dielectric response, starting from the crystal as relaxed in HSE06+D3", "program": "our DFT code", "run_in": "HSE06+D3", "as_run": ["Our DFT code calculated the response to a field and the vibrations at Γ by perturbation theory in HSE06+D3, for the relaxed crystal."], "by_quantity": ["birefringence: HSE06+D3, of the electrons alone, at long wavelengths; in size", "refractive index: HSE06+D3, of the electrons alone, at long wavelengths"], "in_general": "Perturbation theory gives the electronic permittivity and, except in most magnets, the Born charges. Where it can't take the ground state's functional, another stands in. Harmonic vibrations give the ions' part. Against measurements, r²SCAN's electronic permittivity was typically 5% off (HSE06's 2%), at worst 31% high or 66% low, and the top frequency 3%. Across 120 crystals, r²SCAN's static permittivity was typically 4% off below 20, and 21% above. Our DFT code gives the electrons' response and force constants. A repeat uses VASP. Our own scripts take slopes where runs give only forces or Berry phases, impose symmetry and sum rules, find the modes, and apply Gonze and Lee's formulas."}, "notes": ["Our DFT code calculated the response to a field and the vibrations at Γ by perturbation theory in HSE06+D3, for the relaxed crystal."], "structure": {"cell": {"a": 3.766}, "sites": [["Cu", "3c", 0, 0.5, 0.5], ["N", "1b", 0.5, 0.5, 0.5]], "relaxed_in": "HSE06+D3", "starting_structure": "a measured one from the Crystallography Open Database"}, "values": {"electronic_permittivity": 8.69, "static_permittivity": 9.0, "refractive_index": 2.947, "birefringence": 0, "lowest_optical_vibration_at_Γ_in_cm⁻¹": 106, "highest_vibration_at_Γ_without_the_longitudinal_shift_in_cm⁻¹": 709, "highest_vibration_at_Γ_with_the_longitudinal_shift_in_cm⁻¹": 722}, "notes_on_the_results": {"notes": ["Electronic permittivity ε∞, with the ions held: 8.69. Well below the gap and above the vibrations, the mean gives a refractive index of 2.947.", "Born charges in e, as means over directions: Cu +0.48 (principal values +0.02, +0.02 and +1.39), N −1.43.", "Static permittivity, with the ions free and the cell held: 9.01. Of the 0.32 that the ions add to the mean, 0.32 comes from the vibration at 709 cm⁻¹ (kinetic energy 83% N and 17% Cu). The polar vibrations' mean frequency, weighted by what each adds and taken over inverse squares, is 709 cm⁻¹.", "Optical vibrations at Γ, without the longitudinal shift, in cm⁻¹: 106 (×3), 182* (×3), 709* (×3). Those marked * are infrared-active. The lowest one's kinetic energy is 100% Cu, and the highest one's 83% N and 17% Cu. With the field that a long polar wave brings, the highest frequency in any direction is 722 cm⁻¹."]}, "run_times": {"this_calculation": ["Our DFT code, HSE06+D3 DFPT Γ-point phonons with their ground state (4 atoms, 686 k-points): 2.3 min on 16 vCPUs (AMD EPYC).", "Our DFT code, HSE06 single point (4 atoms, 128 k-points): 6 s on 16 vCPUs (Intel Xeon).", "Our DFT code, HSE06 DFPT permittivity and Born charges with their ground state (4 atoms, 128 k-points, 360-point non-uniform k-mesh for the field's response in a reduced basis, 4×4×4 k-mesh for the exact exchange in that response): 2.2 min on 16 vCPUs (AMD EPYC).", "Together these used 74 vCPU-minutes."]}}